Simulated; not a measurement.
{"material": "amorphous SiO₂/largely crystalline HfO₂ with an oxide layer of Sn", "family": "dipole layers between amorphous silica and largely crystalline hafnia", "design": {"dopant": "Sn", "codopant": null, "share": 50}, "added_cations_1e14_per_cm2": {"Sn": 7.26}, "method": "Learned potentials made this structure. NEP89 quenched the two films, and PET-MAD relaxed them, and then, with every mass set to 25 u, melted the middle of the stack at 5000 K, held it at 3200 K for 4.5 ps, cooled it to 1400 K in 9 ps and then to 100 K, and relaxed it. r²SCAN at 500 eV (PAW, Γ point, dipole correction) then relaxed it for up to 12 steps, towards 0.12 eV/Å. Atoms tagged 0 stayed where the potentials put them, and those tagged 2 moved as one body. The undoped stacks' and crystalline oxides' values were calculated beforehand in the DFT code, with the same PAW files. A threshold shift is the vacuum step of a blank, which is the same stack with a layer of HfO₂, less this stack's.", "check_against_measurements": "This method missed its check: for six elements, differences between mean shifts were 0.32 V off, where 0.25 was allowed and predicting no change gives 0.44. That supports a large change's direction, and not its size. The other quantities are unchecked. No measured shift was compared for Sn.", "limits": "There is no silicon channel, gate metal or fixed charge, and the layer was put at the interface by hand. The potentials have no explicit long-range electrostatics. PET-MAD's energies favour large dipoles more than r²SCAN's do, so it probably exaggerates differences between layers. The slab's free faces can set its gap. The melt's height is fixed by an assumed volume for each oxide, which the added thickness mostly repeats.", "note": "This is one small glass. Its step scatters from glass to glass by 0.6 to 1.2 V, depending on the layer, so only the mean of many is a prediction. A state's shares are as the DFT code divides it among the atoms, and another division would give other shares.", "zero_of_the_shifts": "The blank only adds HfO₂ to HfO₂, which should shift nothing, yet its vacuum step lies 0.26 ± 0.05 V from that of the stack with no layer, for an unknown cause. So the zero of these shifts is unsure by about that much, and those from the blank were mostly more negative than the measured ones. This layer's mean shift is negative from the blank and positive from the stack with no layer, so the calculation doesn't show which way it moves a threshold.", "threshold_shift_of_all_cells_V": {"mean": -0.005, "standard_error": 0.066, "cells": 121, "mean_from_the_stack_with_no_layer": 0.246}, "r2SCAN": {"vacuum_step_hafnia_less_silica_eV": -2.114, "slab_gap_eV": 3.322, "highest_filled_state_shares": {"O": 0.96, "Si": 0.03, "Hf": 0.0, "Sn": 0.01}, "lowest_empty_state_shares": {"O": 0.61, "Si": 0.02, "Hf": 0.08, "Sn": 0.3}, "threshold_shift_V": 0.191, "largest_force_left_eV_per_angstrom": 0.117, "dopants": {"Sn": {"effective_coordination_number": 4.89, "oxygen_bond_angstrom": 2.021, "share_of_its_oxygens_on_Si": 0.35, "share_of_its_oxygens_on_Hf": 0.61}}, "Si_O_Si_bridges": 41, "oxygens_on_one_Si": 14, "O_O_bonds": 0}, "structure_from_the_learned_potentials": {"cell_angstrom": [10.5, 10.5, 29.0], "elements": "O O O O O Si O Si O O O O Si O Si O Si O Si O O O O Si O Si Si Si O Si O O O Si O Si Si O Si Si O O Si O O Si O Si O O O O O O O Si Si O O O O Si O O O O O O Si O O Si O O O O Hf O Hf Hf Hf Hf O O O O O O O Hf O O O O O O Hf O Hf Hf O O O O O O Hf O O O O Hf O Hf O O O Hf O Hf O O O O Hf O O O O O Hf Hf Hf O O Hf Hf O O Hf O Hf Hf Hf O O O O Sn Sn Sn O O O O O Sn O Sn O O Sn Sn Sn O O O O", "tags": "111010001010100110011111111010010001111111010010001100111010000001000010112111222221212221211121221211112122112121212222221122122212111112112112111111111111111111111111", "positions_angstrom": [[3.387, 2.184, 9.772], [2.658, 7.48, 9.576], [5.202, 7.042, 9.992], [7.817, 4.798, 7.865], [1.644, 4.386, 10.851], [1.522, 1.25, 6.114], [5.402, 3.393, 7.608], [4.64, 0.647, 6.245], [9.057, 1.375, 16.335], [2.52, 8.545, 5.294], [3.907, 4.899, 9.579], [1.077, 5.396, 6.594], [4.167, 0.803, 9.275], [9.558, 6.74, 7.826], [8.636, 4.002, 6.708], [9.446, 0.891, 8.97], [1.073, 7.288, 14.227], [3.071, 0.876, 6.0], [10.462, 2.067, 8.467], [2.75, 7.453, 14.413], [0.623, 8.369, 13.078], [7.717, 6.636, 9.884], [1.707, 3.37, 14.6], [0.147, 5.118, 10.913], [2.203, 2.074, 12.116], [10.138, 8.011, 11.82], [8.451, 2.154, 15.042], [1.106, 8.886, 6.011], [6.313, 6.373, 12.343], [4.436, 5.568, 5.613], [0.708, 10.421, 5.551], [0.699, 2.415, 9.85], [4.964, 9.688, 5.611], [10.241, 6.297, 6.406], [1.336, 2.779, 5.508], [6.686, 10.086, 10.582], [3.727, 6.418, 10.206], [7.929, 0.463, 11.21], [5.69, 1.521, 15.23], [8.929, 10.312, 10.038], [7.872, 3.643, 15.314], [9.722, 4.909, 9.588], [2.011, 4.146, 6.14], [9.981, 9.274, 10.754], [1.316, 8.785, 7.638], [4.153, 4.334, 8.092], [5.882, 2.484, 16.552], [5.995, 3.208, 6.083], [0.04, 7.7, 5.628], [4.352, 5.691, 7.233], [0.278, 6.74, 11.033], [6.469, 8.71, 11.434], [7.597, 3.036, 5.978], [9.241, 5.176, 5.739], [3.003, 10.16, 9.284], [2.052, 2.775, 10.662], [6.536, 7.156, 10.877], [9.753, 3.099, 7.449], [7.615, 9.582, 9.304], [5.626, 4.54, 5.218], [3.855, 8.33, 7.533], [4.02, 8.399, 5.903], [4.667, 7.1, 5.167], [5.421, 1.825, 5.479], [1.115, 1.322, 7.659], [5.314, 0.4, 10.362], [2.792, 3.655, 7.494], [5.012, 0.698, 7.829], [2.661, 8.774, 8.555], [3.067, 4.83, 5.099], [4.573, 2.111, 14.244], [8.626, 5.834, 8.794], [5.698, 3.226, 20.008], [5.899, 0.413, 20.276], [2.29, 2.062, 23.9], [5.268, 8.046, 14.14], [3.993, 9.185, 19.805], [10.223, 4.712, 15.892], [7.54, 8.46, 23.473], [2.288, 5.874, 22.378], [0.54, 8.461, 23.476], [0.54, 3.21, 23.475], [7.54, 6.987, 22.085], [9.184, 0.539, 20.154], [0.539, 9.712, 21.891], [2.074, 1.867, 16.699], [0.54, 1.738, 22.086], [5.791, 7.315, 23.899], [0.54, 4.461, 21.893], [5.989, 6.878, 18.365], [9.288, 9.754, 23.846], [0.525, 0.393, 18.357], [2.79, 10.36, 14.553], [4.036, 7.255, 18.918], [9.289, 2.062, 23.899], [5.934, 5.729, 20.179], [4.04, 8.46, 23.476], [7.539, 1.737, 22.085], [9.267, 6.494, 16.779], [5.789, 5.873, 22.377], [7.334, 0.1, 18.054], [2.319, 0.271, 20.305], [9.666, 2.329, 13.995], [2.34, 4.876, 17.777], [2.289, 7.313, 23.901], [2.548, 8.314, 16.859], [5.789, 0.624, 22.375], [9.29, 7.313, 23.901], [1.978, 8.372, 19.622], [2.303, 5.681, 20.201], [4.037, 4.46, 21.894], [2.176, 6.945, 18.179], [7.539, 9.711, 21.889], [3.974, 4.311, 19.493], [4.038, 9.71, 21.892], [5.975, 8.41, 19.771], [2.287, 9.755, 23.849], [2.289, 0.625, 22.376], [0.54, 6.988, 22.086], [9.29, 0.625, 22.374], [5.789, 2.064, 23.9], [5.789, 4.505, 23.852], [7.911, 7.956, 17.719], [9.261, 5.14, 20.277], [7.539, 3.209, 23.476], [4.04, 1.738, 22.086], [9.328, 8.432, 19.946], [4.039, 6.986, 22.089], [7.537, 4.46, 21.892], [2.286, 4.504, 23.852], [0.651, 4.594, 19.704], [9.29, 5.874, 22.376], [7.656, 9.472, 19.812], [4.062, 0.057, 18.374], [5.091, 5.086, 17.756], [3.815, 8.959, 15.512], [5.786, 1.664, 18.685], [9.289, 4.503, 23.849], [5.408, 8.142, 16.813], [7.446, 4.377, 19.759], [5.79, 9.755, 23.849], [0.419, 9.558, 19.883], [6.339, 4.606, 16.11], [4.04, 3.209, 23.477], [9.757, 4.425, 12.074], [8.712, 7.554, 12.435], [7.727, 2.594, 18.801], [10.477, 3.246, 18.263], [9.335, 1.545, 18.264], [2.662, 1.716, 14.014], [2.422, 1.417, 18.624], [7.617, 6.271, 15.379], [0.1, 7.397, 15.557], [3.4, 6.251, 11.782], [0.177, 6.261, 18.264], [2.119, 3.11, 19.839], [7.299, 7.548, 13.811], [5.358, 10.499, 15.776], [4.339, 6.405, 13.45], [4.037, 2.615, 18.395], [7.612, 5.371, 17.88], [10.407, 4.167, 13.88], [1.268, 3.646, 16.62], [6.991, 9.364, 16.488], [7.139, 1.328, 14.513], [7.984, 9.07, 14.859], [5.015, 5.114, 14.743], [0.994, 5.798, 13.651]]}, "structure_after_r2SCAN": {"cell_angstrom": [10.5, 10.5, 29.0], "elements": "O O O O O Si O Si O O O O Si O Si O Si O Si O O O O Si O Si Si Si O Si O O O Si O Si Si O Si Si O O Si O O Si O Si O O O O O O O Si Si O O O O Si O O O O O O Si O O Si O O O O Hf O Hf Hf Hf Hf O O O O O O O Hf O O O O O O Hf O Hf Hf O O O O O O Hf O O O O Hf O Hf O O O Hf O Hf O O O O Hf O O O O O Hf Hf Hf O O Hf Hf O O Hf O Hf Hf Hf O O O O Sn Sn Sn O O O O O Sn O Sn O O Sn Sn Sn O O O O", "tags": "111010001010100110011111111010010001111111010010001100111010000001000010112111222221212221211121221211112122112121212222221122122212111112112112111111111111111111111111", "positions_angstrom": [[3.374, 2.212, 9.713], [2.678, 7.486, 9.579], [5.217, 7.11, 9.949], [7.817, 4.798, 7.865], [1.642, 4.45, 10.728], [1.522, 1.25, 6.114], [5.402, 3.393, 7.608], [4.64, 0.647, 6.245], [9.162, 1.605, 16.092], [2.52, 8.545, 5.294], [3.962, 4.912, 9.581], [1.077, 5.396, 6.594], [4.149, 0.823, 9.255], [9.558, 6.74, 7.826], [8.636, 4.002, 6.708], [9.371, 0.948, 8.861], [1.275, 7.664, 13.975], [3.071, 0.876, 6.0], [10.462, 2.067, 8.467], [2.945, 7.777, 14.212], [0.841, 8.655, 12.747], [7.745, 6.688, 9.845], [2.005, 3.914, 14.352], [0.18, 5.225, 10.813], [2.296, 2.236, 12.088], [10.28, 8.151, 11.604], [8.755, 2.458, 14.752], [1.106, 8.886, 6.011], [6.434, 6.486, 12.286], [4.436, 5.568, 5.613], [0.708, 10.421, 5.551], [0.682, 2.382, 9.873], [4.964, 9.688, 5.611], [10.241, 6.297, 6.406], [1.336, 2.779, 5.508], [6.685, 10.153, 10.516], [3.764, 6.433, 10.182], [7.954, 0.494, 11.126], [5.972, 1.924, 14.889], [8.902, 10.352, 9.908], [8.316, 4.025, 14.969], [9.711, 4.899, 9.56], [2.011, 4.146, 6.14], [10.026, 9.35, 10.507], [1.316, 8.785, 7.638], [4.153, 4.334, 8.092], [6.262, 2.871, 16.219], [5.995, 3.208, 6.083], [0.04, 7.7, 5.628], [4.352, 5.691, 7.233], [0.344, 6.845, 10.822], [6.538, 8.769, 11.381], [7.597, 3.036, 5.978], [9.241, 5.176, 5.739], [3.004, 10.162, 9.283], [2.056, 2.83, 10.614], [6.563, 7.216, 10.801], [9.753, 3.099, 7.449], [7.559, 9.641, 9.212], [5.626, 4.54, 5.218], [3.855, 8.33, 7.533], [4.02, 8.399, 5.903], [4.667, 7.1, 5.167], [5.421, 1.825, 5.479], [1.115, 1.322, 7.659], [5.297, 0.439, 10.358], [2.792, 3.655, 7.494], [5.012, 0.698, 7.829], [2.661, 8.774, 8.555], [3.067, 4.83, 5.099], [4.773, 2.487, 13.996], [8.626, 5.834, 8.794], [6.067, 3.638, 19.718], [6.195, 0.826, 19.97], [2.664, 2.519, 23.587], [5.442, 8.324, 13.924], [4.406, 9.655, 19.508], [10.522, 5.175, 15.766], [7.914, 8.916, 23.16], [2.663, 6.33, 22.064], [0.914, 8.918, 23.162], [0.914, 3.666, 23.162], [7.914, 7.443, 21.772], [9.562, 0.994, 19.812], [0.913, 10.168, 21.577], [2.437, 2.343, 16.33], [0.915, 2.195, 21.772], [6.165, 7.771, 23.586], [0.914, 4.918, 21.579], [6.35, 7.326, 18.077], [9.662, 10.21, 23.533], [0.916, 0.857, 18.013], [3.009, 10.722, 14.404], [4.419, 7.706, 18.634], [9.663, 2.519, 23.586], [6.304, 6.162, 19.893], [4.415, 8.916, 23.163], [7.913, 2.194, 21.772], [9.606, 6.942, 16.571], [6.163, 6.33, 22.064], [7.584, 0.508, 17.8], [2.695, 0.754, 19.984], [10.13, 2.572, 13.909], [2.762, 5.366, 17.462], [2.664, 7.77, 23.588], [2.845, 8.761, 16.633], [6.163, 1.081, 22.061], [9.664, 7.769, 23.587], [2.376, 8.833, 19.397], [2.673, 6.113, 19.902], [4.412, 4.916, 21.581], [2.547, 7.403, 17.96], [7.913, 10.167, 21.576], [4.361, 4.735, 19.202], [4.412, 10.166, 21.578], [6.365, 8.824, 19.512], [2.661, 10.211, 23.536], [2.663, 1.081, 22.062], [0.914, 7.444, 21.773], [9.664, 1.082, 22.061], [6.164, 2.52, 23.586], [6.163, 4.962, 23.538], [8.25, 8.437, 17.466], [9.626, 5.558, 19.969], [7.914, 3.666, 23.162], [4.414, 2.194, 21.773], [9.742, 8.894, 19.625], [4.413, 7.443, 21.776], [7.912, 4.917, 21.579], [2.661, 4.961, 23.539], [1.013, 5.031, 19.414], [9.664, 6.33, 22.063], [8.038, 9.885, 19.496], [4.413, 0.488, 18.032], [5.502, 5.485, 17.518], [4.1, 9.346, 15.256], [6.15, 2.088, 18.381], [9.663, 4.96, 23.535], [5.741, 8.593, 16.555], [7.801, 4.806, 19.466], [6.164, 10.212, 23.535], [0.82, 10.031, 19.566], [6.73, 4.968, 15.87], [4.414, 3.666, 23.163], [9.781, 4.67, 12.035], [8.908, 7.702, 12.319], [8.099, 3.036, 18.473], [10.868, 3.66, 17.955], [9.707, 1.987, 17.941], [2.83, 2.104, 13.991], [2.803, 1.853, 18.275], [7.89, 6.652, 15.177], [0.347, 7.884, 15.32], [3.504, 6.242, 11.768], [0.554, 6.712, 18.023], [2.499, 3.552, 19.494], [7.453, 7.872, 13.597], [5.67, 10.905, 15.445], [4.509, 6.636, 13.348], [4.409, 3.058, 18.063], [7.992, 5.807, 17.62], [10.529, 4.537, 13.799], [1.672, 4.17, 16.346], [7.305, 9.826, 16.2], [7.406, 1.78, 14.122], [8.176, 9.452, 14.529], [5.263, 5.422, 14.663], [1.072, 6.174, 13.45]]}, "run_times": ["melt and quench of 2 cells with the learned potential PET-MAD, 64 runs (168 atoms): 2,210 to 6,397 s each on 4 vCPUs (AMD EPYC, Intel Xeon).", "r²SCAN relaxation, 126 runs (168 atoms): 108 to 1,826 s each on 16 vCPUs (AMD EPYC, Intel Xeon).", "HSE06 single point, 4 runs (168 atoms): 455 to 894 s each on 16 vCPUs (AMD EPYC, Intel Xeon)."]}